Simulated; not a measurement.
{"formula": "Ti3W", "space_group": "Fm-3m", "property": "orbital make-up of the electronic states", "method": {"name": "r²SCAN, with Löwdin's projections of the states", "program": "our DFT code", "known_error": "In our tests on 61 crystals, our DFT code and VASP agreed within 0.05 eV on a centre and 1 point on a share nine times in ten, but another choice of orbitals often changes a share by 10 to 60% of itself, and typically moves a centre by 0.1 eV, or by 0.3 for an early metal's d and 0.7 for a metal's p."}, "notes": ["Our DFT code projects the states on free atoms' orbitals, made orthogonal by Löwdin's method, and our own script averages over energy, so counts and shares are approximate.", "A shell's centre is the mean energy of the middle 80% of its filled states, over all its element's atoms, and its marks are the means around their 10% and 90% points. Its count includes its share of the bonds, so a formally empty shell has one too.", "Energies are from the Fermi level, and states are counted down to −17 eV. A shell may have gaps between its marks, so its centre is a mean and needn't be a level. Weight in a distant band can pull a mark far out, and the centre too.", "Densities of states are of both spins, and are converged to about 5%, except beside narrow peaks and in dips. Those at the Fermi level are averaged over about 0.1 eV, so beside a steep edge they take in its tail.", "The rest of the states lies in shells that aren't named, such as most elements' outer s, or in no orbital, as between the atoms. Most metals' empty p shells aren't projected on, so their neighbours' counts and shares take in part of that weight.", "These states are calculated without spin–orbit coupling, which would split W 5d.", "The remaining notes are on the crystal's structure and ground state.", "r²SCAN can give a metal moments that are too large, or that the real one lacks, and can choose the wrong order."], "values": {"filled_shells": {"Ti 3d": {"electrons_per_atom": 2.9, "centre_eV": -1.31, "lower_mark_eV": -2.9, "upper_mark_eV": -0.2}, "W 5d": {"electrons_per_atom": 5.2, "centre_eV": -1.6, "lower_mark_eV": -2.9, "upper_mark_eV": -0.5}}, "states_at_the_fermi_level_per_eV_per_atom": 1.38, "mean_states_per_eV_per_atom_in_ranges_from_the_fermi_level": {"−1.5 to 0 eV": 1.48, "−0.3 to 0 eV": 1.56, "0 to 0.3 eV": 1.19, "0 to 1.5 eV": 0.94}, "shares_at_the_fermi_level_percent": {"Ti 3d": 66, "W 5d": 16, "the rest": 18}, "states_at_the_fermi_level_per_eV_per_atom_of_its_element": {"Ti 3d": 1.21, "W 5d": 0.88}}, "structure": {"cell": {"a": 6.418}, "sites": [["Ti", "4a", 0, 0, 0], ["Ti", "8c", 0.25, 0.25, 0.25], ["W", "4b", 0.5, 0.5, 0.5]], "relaxed_in": "r²SCAN", "starting_structure": "an ordered model of a disordered alloy, made by putting other elements into a structure from the Materials Project or the Crystallography Open Database and relaxing it with the learned potential PET-OMat"}, "ground_state": {"method": "r²SCAN", "program": "our DFT code", "energy_above_hull_meV_per_atom": 81, "magnetic_order": "ferromagnetic"}, "notes_on_the_results": {"notes": ["Within 1.5 eV of the Fermi level the density of states, per eV and atom and averaged over about 0.1 eV, is highest (2.01) at −0.95 eV. It stays above half of that from −1.48 to +0.62 eV. Within 1.5 eV of the Fermi level it is lowest (0.50) at the upper end of that range.", "The remaining notes are on the crystal's structure and ground state.", "Another structure of this formula, one from Alexandria in space group P2_1/m, lies 12 meV per atom below the crystal."]}, "run_times": {"this_property": ["Our DFT code, r²SCAN single point with density of states (4 atoms, 10×10×10 k-mesh, 18×18×18 k-mesh for the density of states, spin-polarised): 24 s on 4 vCPUs (AMD EPYC)."]}}